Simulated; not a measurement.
{"formula": "K3EuV2O8", "space_group": "P2_1/m", "property": "Mössbauer parameters", "of": {"nucleus": "151Eu"}, "method": {"name": "r²SCAN", "program": "dft", "known_error": "In our tests its isomer shifts missed 26 measured ones by 1.3 mm/s on average, of a range of 14."}, "notes": ["The parameters are for atoms at rest. Velocities are for the γ ray of 21.54 keV. The coupling is eQVzz, for the ground level's tabulated quadrupole moment Q of +903 mb (Stone, IAEA, INDC(NDS)-0833, 2021).", "The isomer shift is against EuF₃, from the density at the nucleus by a straight line that is fitted to the measured shifts of 26 sites. It spreads the shifts of Eu(II) about half as widely again as they are measured. For Eu(III) it has held only in oxides and a fluoride. Beside Cl and Br, r²SCAN left that ion partly divalent, and its shift 4 mm/s too low. We haven't compared this nucleus's calculated couplings with measured ones.", "Spin–orbit coupling is left out, which can move the gradients at and beside Eu. In our tests it moved some heavy elements' by next to nothing, and Bi's in Bi₂Se₃ by over half.", "The gradients are those of the magnetic state, whose order, uneven filling of the orbitals or slight distortion can give a site a gradient or an asymmetry that the structure's symmetry forbids.", "The line was fitted to shifts from −13.6 to +0.8 mm/s, so one outside that range may be further off.", "The remaining notes are on the crystal's structure and ground state.", "r²SCAN puts Eu's filled 4f levels too high, which narrows the gap of a compound of divalent Eu or closes it, and its volume can be 5% too small. It also binds trivalent Eu too weakly, by about 0.6 eV for each Eu atom beyond its usual error, in our test against measurement.", "Beside the open 4f shell of trivalent Ce, Eu or Yb, the gap in r²SCAN usually opens at the 4f levels, and was 4 to 8 times too narrow in our tests on five oxides.", "r²SCAN can choose the wrong magnetic order, or give one to a crystal that really has none."], "caution": "The crystal's structure or ground state is in some doubt; see the notes after the results.", "structure": {"cell": {"a": 7.498, "b": 5.94, "c": 9.831, "beta": 90.68}, "sites": [["K", "2e", 0.0027, 0.25, 0.192], ["K", "2e", 0.313, 0.25, 0.9198], ["K", "2e", 0.8638, 0.25, 0.5825], ["Eu", "2e", 0.5082, 0.25, 0.2874], ["V", "2e", 0.312, 0.25, 0.5753], ["V", "2e", 0.7405, 0.25, 0.9097], ["O", "2e", 0.2031, 0.25, 0.4222], ["O", "2e", 0.5296, 0.25, 0.5327], ["O", "2e", 0.6669, 0.25, 0.0747], ["O", "2e", 0.9635, 0.25, 0.9071], ["O", "4f", 0.2607, 0.0138, 0.6684], ["O", "4f", 0.3375, 0.5128, 0.1725]], "relaxed_in": "r²SCAN", "starting_structure": "a calculated one from the Materials Project"}, "values": {"sites": {"Eu": {"isomer_shift_mm_per_s": 1.2, "quadrupole_coupling_mm_per_s": null}}}, "ground_state": {"method": "r²SCAN", "program": "dft", "energy_above_hull_meV_per_atom": 0, "magnetic_order": "ferromagnetic", "kind_of_order_is_decided_in_this_method": false}, "notes_on_the_results": {"notes": ["At Eu the calculation gives a quadrupole coupling eQVzz of −20.64 mm/s, from Vzz = −16.4 at 43° to its shortest bond (to O) and η = 0.16, with Vzz in 10²¹ V/m².", "No quadrupole coupling is given as a value, since the f shell isn't half full, and this calculation can't be relied on for which of its orbitals are filled.", "No hyperfine field is given, since in our tests at Eu and Gd its contact part was 3 to 8 times the whole measured field.", "The remaining notes are on the crystal's structure and ground state.", "Learned potentials relaxed some other structures of this formula and put them higher, and DFT didn't calculate them, so one may still be lower.", "Its Eu has a moment of about 6 μB, which marks it as trivalent, or nearly so. The real trivalent ion has no moment in its ground state, since its orbital moment, which is left out here, cancels its spin. r²SCAN also puts its one empty majority-spin 4f level at or just above the Fermi level, which closes any real gap or makes it far too narrow.", "The magnetic order is undecided, since the lowest states are too close to rank with confidence.", "The gap depends on the order: in r²SCAN and on the same k-points, another state, with opposed spins and no net moment, has a gap that is 0.09 eV wider."]}, "run_times": {"this_property": ["r²SCAN single point with electric field gradients (28 atoms, 90 k-points, spin-polarised): 1.7 min on 16 vCPUs (AMD EPYC)."]}}